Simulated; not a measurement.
{"formula": "Ti4Pt2Zn5", "space_group": "P2/m", "property": "magnetic ground state among collinear orders", "method": {"name": "r²SCAN", "program": "dft", "known_error": "On metals with no moment on V to Ni or in an f shell in our tests, it told rightly whether a magnet has a net moment or is an antiferromagnet in 4 of 7, gave moments to 7 of 18 that have no magnetic order, and made weak magnets' moments several times too large. Its competing phases and elements may have used any of our builds. Put on one zero, their energies agreed within 0.13 meV per atom in nine of ten, but about one magnetic run in fifty ended in another state."}, "notes": ["The moments are spins alone, and a site's is that within a sphere whose radius is about 0.4 of its atom's shortest bond.", "A label such as Ti1 counts that element's sites, in the structure's order.", "The values with spin–orbit coupling rest on a further run, with no atom moved and the spins started along c. All the others leave it out.", "The polarisation is averaged over about 0.1 eV.", "r²SCAN can give a metal moments that are too large, or that the real one lacks, and can choose the wrong order."], "caution": "Some of these results are doubtful; see the notes after them.", "structure": {"cell": {"a": 6.757, "b": 2.789, "c": 9.071, "beta": 93.5}, "sites": [["Ti", "2m", 0.2243, 0, 0.5465], ["Ti", "2m", 0.3532, 0, 0.1065], ["Pt", "2n", 0.4389, 0.5, 0.3531], ["Zn", "1b", 0, 0.5, 0], ["Zn", "2n", 0.0587, 0.5, 0.2892], ["Zn", "2n", 0.2892, 0.5, 0.8368]], "relaxed_in": "r²SCAN", "starting_structure": "a calculated one from the Alexandria database"}, "values": {"magnetic_order": "ferrimagnetic", "kind_of_order_is_decided_in_this_method": true, "net_moment_μB_per_formula_unit": 0.08, "magnetisation_T": 0.005, "site_moments_μB": {"Ti1": -0.69, "Ti2": 0.72}, "spin_polarisation_at_fermi_level_percent": 3, "with_spin_orbit": {"sizes_of_spin_moments_μB": {"Ti": 0.7}, "net_spin_moment_μB_per_formula_unit": 0.05}, "without_it_on_the_same_k_points": {"sizes_of_spin_moments_μB": {"Ti": 0.71}, "net_spin_moment_μB_per_formula_unit": 0.06}, "list_of_orders": [{"order": "the ground state's order (spins opposed in none of the Ti1–Ti1 pairs at 2.78 Å, none at 3.11 Å, none at 3.86 Å and all of the Ti1–Ti2 pairs at 4.12 Å)", "energy_meV_per_magnetic_atom": -5.7}, {"order": "parallel spins", "energy_meV_per_magnetic_atom": 0}, {"order": "spins opposed in none of the Ti1–Ti1 pairs at 2.78 Å, none at 3.11 Å, all at 3.86 Å and all of the Ti1–Ti2 pairs at 4.12 Å", "energy_meV_per_magnetic_atom": 2.6}, {"order": "spins opposed in all of the Ti1–Ti1 pairs at 2.78 Å, none at 3.11 Å, all at 3.86 Å and none of the Ti1–Ti2 pairs at 4.12 Å (0.4 μB on Ti)", "energy_meV_per_magnetic_atom": 49}]}, "ground_state": {"method": "r²SCAN", "program": "dft", "energy_above_hull_meV_per_atom": 107}, "notes_on_the_results": {"notes": ["By their coarse meshes of k-points, the list's energies can be several meV off.", "Spins are parallel out to 3.99 Å, and opposed in all of the Ti1–Ti2 pairs at 4.12 Å and in all at 4.14 Å.", "No state is clearly lower than this one, of those found from 36 collinear starts. The list's distances and energies, per Ti, are from rougher runs with fewer k-points, on the structure relaxed from parallel spins. With the two compared states relaxed and with the full k-points, this state lies 5.2 meV per Ti below parallel spins. The list leaves out further states, from +3.4 up."]}}